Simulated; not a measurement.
{"series": "Permittivity and gap: perovskite BaTiO₃ with 4 Na for Ba and 4 M for Ti in 8 formula units, with its cations in a quasi-random order, stress-free", "what_changes": "M", "about": "These values are gathered from the members' own records, and the series may have further members that aren't given here. A pair of members is compared in the methods that have both. The methods disagree on it if two put it in opposite orders, each by more than any stated margin, and it's otherwise too close to tell if one is within that margin. Signs are counted likewise. A percentage is null where the mean size is within the margin. Agreement between methods doesn't show that they're right.", "quantities": [{"quantity": "1000 over the mean static permittivity", "methods_and_checks": ["DFT in VASP at 0 K, in small ordered cells, from structures that the learned potential PET-MAD proposed. Each functional has its own relaxations. A ferroelectric cell's permittivity is that of one frozen domain. So a dopant or strain that makes it more polar can lower it here, and yet raise it at room temperature, by bringing the Curie point nearer. No such permittivity has a check against measurements. Of the checks against measurements that bear on such cells, r²SCAN+rVV10 passed 2 and missed 3, as the members' records say. It missed the check of changes with doping and alloying. A doped cell is one arrangement in one shape of cell, either of which can decide the sign of a change."], "members": [{"member": "Nb", "note": "As the cell repeats, its added Na and Nb atoms form an endless network of sites under 4 Å apart. By formal charges, its ions' shifts give a polarisation in µC/cm² of 24.6 in r²SCAN+rVV10, 23.3 in PBEsol and 21.9 in the LDA. Its own record lists a doubt.", "r²SCAN+rVV10": 12.0, "PBEsol": 11.4, "LDA": 11.4}, {"member": "Ta", "note": "As the cell repeats, its added Na and Ta atoms form an endless network of sites under 4 Å apart. By formal charges, its ions' shifts give a polarisation in µC/cm² of 12.1 in r²SCAN+rVV10, 12.8 in PBEsol and 14 in the LDA. Its own record lists a doubt.", "r²SCAN+rVV10": 7.8, "PBEsol": 8.7, "LDA": 9.5}], "agreement": {"margin": 0.4, "all methods": {"on_each_member's_sign": {"agree": 2, "disagree": 0}, "on_each_pair's_order": {"agree": 1, "disagree": 0}}, "PBEsol against r²SCAN+rVV10": {"on_each_member's_sign": {"agree": 2, "disagree": 0}, "on_each_pair's_order": {"agree": 1, "disagree": 0}, "mean_difference": 0.15, "mean_absolute_difference_as_percent_of_the_mean_size": 7.6, "mean_absolute_difference_in_changes_between_members_as_percent_of_their_mean_size": 35.7}, "LDA against r²SCAN+rVV10": {"on_each_member's_sign": {"agree": 2, "disagree": 0}, "on_each_pair's_order": {"agree": 1, "disagree": 0}, "mean_difference": 0.55, "mean_absolute_difference_as_percent_of_the_mean_size": 11.6, "mean_absolute_difference_in_changes_between_members_as_percent_of_their_mean_size": 54.8}}}, {"quantity": "the permittivity between fields of ±1 MV/cm along the most polarisable axis", "methods_and_checks": ["DFT in VASP at 0 K, in small ordered cells, from structures that the learned potential PET-MAD proposed. Each functional has its own relaxations. Of the checks against measurements that bear on such cells, r²SCAN+rVV10 passed none and missed 1, as the members' records say. A doped cell is one arrangement in one shape of cell, either of which can decide the sign of a change."], "members": [{"member": "Nb", "note": "As the cell repeats, its added Na and Nb atoms form an endless network of sites under 4 Å apart. The field switches it in PBEsol and the LDA. Its own record lists a doubt.", "r²SCAN+rVV10": 116.0, "PBEsol": 231.0, "LDA": 211.0}, {"member": "Ta", "note": "As the cell repeats, its added Na and Ta atoms form an endless network of sites under 4 Å apart. The field switches it in the LDA. Its own record lists a doubt.", "r²SCAN+rVV10": 115.0, "PBEsol": 113.0, "LDA": 192.0}], "agreement": {"margin": 3.5, "all methods": {"on_each_member's_sign": {"agree": 2, "disagree": 0}, "on_each_pair's_order": {"agree": 0, "disagree": 0, "too_close_to_tell": 1}}, "PBEsol against r²SCAN+rVV10": {"on_each_member's_sign": {"agree": 2, "disagree": 0}, "on_each_pair's_order": {"agree": 0, "disagree": 0, "too_close_to_tell": 1}, "mean_difference": 56.5, "mean_absolute_difference_as_percent_of_the_mean_size": 50.6, "mean_absolute_difference_in_changes_between_members_as_percent_of_their_mean_size": null}, "LDA against r²SCAN+rVV10": {"on_each_member's_sign": {"agree": 2, "disagree": 0}, "on_each_pair's_order": {"agree": 0, "disagree": 0, "too_close_to_tell": 1}, "mean_difference": 86.0, "mean_absolute_difference_as_percent_of_the_mean_size": 74.5, "mean_absolute_difference_in_changes_between_members_as_percent_of_their_mean_size": null}}}, {"quantity": "the gap, in eV", "methods_and_checks": ["DFT in VASP at 0 K, in small ordered cells, from structures that the learned potential PET-MAD proposed. Each functional has its own relaxations, but for the hybrids and any G₀W₀, which are on the r²SCAN+rVV10 structures. Of the checks against measurements that bear on such cells, HSE06 passed 1 and missed none, as the members' records say. A doped cell is one arrangement in one shape of cell, either of which can decide the sign of a change."], "members": [{"member": "Nb", "note": "As the cell repeats, its added Na and Nb atoms form an endless network of sites under 4 Å apart. Its own record lists a doubt.", "r²SCAN+rVV10": 2.19, "PBEsol": 1.77, "LDA": 1.71, "HSE06": 3.18, "dielectric-dependent hybrid": 3.3}, {"member": "Ta", "note": "As the cell repeats, its added Na and Ta atoms form an endless network of sites under 4 Å apart. Its own record lists a doubt.", "r²SCAN+rVV10": 2.45, "PBEsol": 2.01, "LDA": 1.98, "HSE06": 3.49, "dielectric-dependent hybrid": 3.63}], "agreement": {"margin": 0.02, "all methods": {"on_each_member's_sign": {"agree": 2, "disagree": 0}, "on_each_pair's_order": {"agree": 1, "disagree": 0}}, "PBEsol against r²SCAN+rVV10": {"on_each_member's_sign": {"agree": 2, "disagree": 0}, "on_each_pair's_order": {"agree": 1, "disagree": 0}, "mean_difference": -0.43, "mean_absolute_difference_as_percent_of_the_mean_size": 18.5, "mean_absolute_difference_in_changes_between_members_as_percent_of_their_mean_size": 7.7}, "LDA against r²SCAN+rVV10": {"on_each_member's_sign": {"agree": 2, "disagree": 0}, "on_each_pair's_order": {"agree": 1, "disagree": 0}, "mean_difference": -0.475, "mean_absolute_difference_as_percent_of_the_mean_size": 20.5, "mean_absolute_difference_in_changes_between_members_as_percent_of_their_mean_size": 3.8}, "HSE06 against r²SCAN+rVV10": {"on_each_member's_sign": {"agree": 2, "disagree": 0}, "on_each_pair's_order": {"agree": 1, "disagree": 0}, "mean_difference": 1.02, "mean_absolute_difference_as_percent_of_the_mean_size": 43.8, "mean_absolute_difference_in_changes_between_members_as_percent_of_their_mean_size": 19.2}, "dielectric-dependent hybrid against r²SCAN+rVV10": {"on_each_member's_sign": {"agree": 2, "disagree": 0}, "on_each_pair's_order": {"agree": 1, "disagree": 0}, "mean_difference": 1.14, "mean_absolute_difference_as_percent_of_the_mean_size": 49.4, "mean_absolute_difference_in_changes_between_members_as_percent_of_their_mean_size": 26.9}}}]}